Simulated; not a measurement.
{"formula": "La5In3", "space_group": "I4/mcm", "property": "orbital make-up of the electronic states", "method": {"name": "r²SCAN, with Löwdin's projections of the states", "program": "our DFT code", "known_error": "In our tests on 61 crystals, our DFT code and VASP agreed within 0.05 eV on a centre and 1 point on a share nine times in ten, but another choice of orbitals often changes a share by 10 to 60% of itself, and typically moves a centre by 0.1 eV, or by 0.3 for an early metal's d and 0.7 for a metal's p."}, "notes": ["Our DFT code projects the states on free atoms' orbitals, made orthogonal by Löwdin's method, and our own script averages over energy, so counts and shares are approximate.", "A shell's centre is the mean energy of the middle 80% of its filled states, over all its element's atoms, and its marks are the means around their 10% and 90% points. Its count includes its share of the bonds, so a formally empty shell has one too.", "Energies are from the Fermi level, and states are counted down to −12 eV, or −17 for La 5d, In 5s and In 5p. A shell may have gaps between its marks, so its centre is a mean and needn't be a level. Weight in a distant band can pull a mark far out, and the centre too.", "Densities of states are of both spins, and are converged to about 5%, except beside narrow peaks and in dips. Those at the Fermi level are averaged over about 0.1 eV, so beside a steep edge they take in its tail.", "The rest of the states lies in shells that aren't named, such as most elements' outer s, or in no orbital, as between the atoms. Most metals' empty p shells aren't projected on, so their neighbours' counts and shares take in part of that weight.", "The d shell of La is wide enough to take in part of the neighbours' states, so its weight in the filled states and at the Fermi level can be too high.", "The f shell of La is empty in the free atom, so its count is mixed in from other states, and its weight in the filled states and at the Fermi level depends much on the projection.", "These states are calculated without spin–orbit coupling, which would split In 5p.", "The remaining notes are on the crystal's structure and ground state.", "r²SCAN can give a metal moments that are too large, or that the real one lacks, and can choose the wrong order."], "caution": "The crystal's structure or ground state is in some doubt; see the notes after the results.", "values": {"filled_shells": {"La 5d": {"electrons_per_atom": 2.1, "centre_eV": -1.25, "lower_mark_eV": -4.3, "upper_mark_eV": -0.3}, "La 4f": {"electrons_per_atom": 0.1, "centre_eV": -0.76, "lower_mark_eV": -2.6, "upper_mark_eV": -0.2}, "In 5s": {"electrons_per_atom": 1.2, "centre_eV": -5.19, "lower_mark_eV": -6.0, "upper_mark_eV": -3.6}, "In 5p": {"electrons_per_atom": 2.2, "centre_eV": -1.16, "lower_mark_eV": -2.6, "upper_mark_eV": -0.3}}, "states_at_the_fermi_level_per_eV_per_atom": 0.79, "mean_states_per_eV_per_atom_in_ranges_from_the_fermi_level": {"−1.5 to 0 eV": 1.1, "−0.3 to 0 eV": 0.88, "0 to 0.3 eV": 0.87, "0 to 1.5 eV": 1.31}, "shares_at_the_fermi_level_percent": {"La 5d": 62, "In 5p": 25, "La 4f": 6, "In 5s": 1, "the rest": 5}, "states_at_the_fermi_level_per_eV_per_atom_of_its_element": {"La 5d": 0.79, "La 4f": 0.08, "In 5s": 0.022, "In 5p": 0.53}}, "structure": {"cell": {"a": 12.976, "c": 6.306}, "sites": [["La", "4b", 0, 0.5, 0.25], ["La", "16k", 0.0869, 0.2195, 0], ["In", "4a", 0, 0, 0.25], ["In", "8h", 0.1601, 0.6601, 0]], "relaxed_in": "r²SCAN", "starting_structure": "a calculated one, made by putting other elements into a structure from the Materials Project or the Crystallography Open Database and relaxing it with the learned potential PET-OMat"}, "ground_state": {"method": "r²SCAN", "program": "our DFT code", "energy_above_hull_meV_per_atom": 0, "magnetic_order": "ferromagnetic"}, "notes_on_the_results": {"notes": ["Within 1.5 eV of the Fermi level the density of states, per eV and atom and averaged over about 0.1 eV, is highest (2.36) at the upper end of that range. Within 1.5 eV of the Fermi level it is lowest (0.62) at the lower end of that range.", "The remaining notes are on the crystal's structure and ground state.", "Learned potentials relaxed some other structures of this formula and put them higher, and DFT didn't calculate them, so one may still be lower."]}, "run_times": {"this_property": ["Our DFT code, r²SCAN single point with density of states, 2 runs (16 atoms, 12×12×12 k-mesh for the density of states, spin-polarised): 4.8 min (6×6×6 k-mesh) and 8.8 min (10×10×10 k-mesh) on 16 vCPUs (AMD EPYC)."]}}